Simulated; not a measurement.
{"formula": "Zr2TcTl", "space_group": "P4/mmm", "property": "relaxed structure and formation energy", "method": {"name": "r²SCAN", "program": "our DFT code", "known_error": "On alloys and other crystals with few anions or none in our tests, it missed measured formation enthalpies by 0.05 eV per atom and volumes by 1.5% on average. Its competing phases and elements may have used any of our builds. Put on one zero, their energies agreed within 0.13 meV per atom in nine of ten, but about one magnetic run in fifty ended in another state."}, "notes": ["A learned potential took the relaxation's first steps, and DFT finished it. No distortion of lower symmetry was looked for, except any that an order of spins or orbitals brings, so the crystal may be unstable against one.", "The values with spin–orbit coupling rest on a further run, with no atom moved. All the others leave it out. In our tests on six compounds, our DFT code and VASP differed by 0.01 eV per atom on average in the coupling's effect on the formation energy.", "The hull is built from a list of measured and predicted phases of these elements, in the same method. Most of those were relaxed by a learned potential and then loosely by DFT, which in a few left the potential's cell as it was.", "In our tests the cohesive energies of 22 transition metals missed by 0.4 eV per atom on average, and a compound carries its elements' errors in proportion.", "Without spin–orbit coupling, which lowers free atoms of Tl, Pb, Bi and Po, the cohesive energy is too high.", "The density takes Tc's mass number as 98.", "The states at the Fermi level are averaged over about 0.1 eV.", "The formation energy is relative to ω-Zr (lower in r²SCAN than its usual form), hcp Tc and hcp Tl.", "Our list of phases has no other structure of this formula, so none was compared.", "Technetium has no stable isotope, so this crystal is radioactive."], "values": {"formation_energy_eV_per_atom": -0.321, "energy_above_hull_meV_per_atom": 0, "cohesive_energy_eV_per_atom": 5.25, "band_gap_eV": 0.0, "states_at_fermi_level_per_eV_per_atom": 0.35, "unenhanced_sommerfeld_coefficient_mJ_per_K2_per_mol_of_atoms": 0.82, "density_g_per_cm3": 9.91, "volume_Å3_per_atom": 20.3, "magnetic_order": "none", "formation_energy_with_spin_orbit_eV_per_atom": -0.346, "band_gap_with_spin_orbit_eV": 0.0, "states_at_fermi_level_with_spin_orbit_per_eV_per_atom": 0.32, "dimensions_of_bonding": 3, "is_polar": false, "nearest_neighbours_Å": {"Zr–Tc": 2.83, "Zr–Tl": 3.15}, "neighbours": {"Zr": "4 Tc at 2.83 Å, 5 Zr (1 at 3.12 and 4 at 3.34 Å) and 4 Tl at 3.15 Å", "Tc": "8 Zr at 2.83 Å [cube]", "Tl": "8 Zr at 3.15 Å and 4 Tl at 3.34 Å"}, "shortest_distances_of_other_pairs_Å": {"Tc–Tc": 3.34, "Tc–Tl": 3.64}, "lowest_mixture_of_other_formulas": [{"formula": "Zr3Tc2Tl", "space_group": "P4/mmm", "share_of_atoms": 0.75, "formation_energy_eV_per_atom": -0.365, "structure_is_from": "OQMD"}, {"formula": "ZrTl", "space_group": "P4/mmm", "share_of_atoms": 0.25, "formation_energy_eV_per_atom": -0.164, "structure_is_by_analogy": true}], "energy_above_that_mixture_meV_per_atom": -6}, "structure": {"cell": {"a": 3.342, "c": 7.271}, "sites": [["Zr", "2g", 0, 0, 0.2145], ["Tc", "1c", 0.5, 0.5, 0], ["Tl", "1d", 0.5, 0.5, 0.5]], "relaxed_in": "r²SCAN", "before_relaxation": {"source": "a calculated one from the Alexandria database", "space_group": "P4/mmm", "cell": {"a": 3.34, "c": 7.396}, "sites": [["Zr", "2g", 0, 0, 0.213], ["Tc", "1c", 0.5, 0.5, 0], ["Tl", "1d", 0.5, 0.5, 0.5]]}}, "notes_on_the_results": {"notes": ["No lower state came from starting with parallel spins."]}, "run_times": {"relaxation_and_ground_state": ["The learned potential PET-MAD, first guess at the structure, which DFT may not use (4 atoms): 13 s on 4 vCPUs (AMD EPYC).", "Our DFT code, r²SCAN single point, 4 runs (4 atoms): from 5 s (384 k-points, light settings) to 21 s (384 k-points, spin-polarised, light settings) on 4 vCPUs, summing to 49 s.", "Our DFT code, r²SCAN relaxation, 3 runs (4 atoms): from 9 s (486 k-points, 4 steps) to 24 s (2,700 k-points, 6 steps) on 4 vCPUs (Intel Xeon), summing to 51 s.", "Our DFT code, r²SCAN single point with band energies (4 atoms, 576 k-points, bands at 234 k-points): 16 s on 4 vCPUs (Intel Xeon 6975P-C).", "Our DFT code, r²SCAN single point with density of states (4 atoms, 1,728 k-points): 17 s on 4 vCPUs (Intel Xeon 6975P-C).", "Our DFT code, r²SCAN+SOC single point with density of states (4 atoms, 1,728 k-points): 34 s on 4 vCPUs (Intel Xeon 6975P-C).", "Together these used 12 vCPU-minutes."]}}